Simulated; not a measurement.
{"formula": "V3Mo(PO4)6", "space_group": "P1", "property": "relaxed structure and formation energy", "method": {"name": "r²SCAN+U (U = 1 eV on V and 2.7 eV on Mo)", "program": "dft", "known_error": "On oxides and halides with a U in our tests, it missed measured formation enthalpies by 0.03 eV per atom and volumes by 1% on average. Its competing phases and elements may have used any of our builds. Put on one zero, their energies agreed within 0.13 meV per atom in nine of ten, but about one magnetic run in fifty ended in another state."}, "notes": ["DFT took every step of the relaxation. No distortion of lower symmetry was looked for, except any that an order of spins or orbitals brings, so the crystal may be unstable against one.", "The hull is built from a list of measured and predicted phases of these elements, in the same method. Most of those were relaxed by a learned potential and then loosely by DFT, which in a few left the potential's cell as it was.", "The energies of the metals with a U, and of O₂, F₂ and Cl₂, each have a shift that is fitted to measured formation enthalpies.", "A label such as V1 counts that element's sites, in the structure's order.", "The formation energy is relative to V's fitted energy, Mo's fitted energy, black P (measured enthalpies usually start from red P or else from white P, which lies higher) and O₂'s fitted energy.", "Our list of phases has no other structure of this formula, so none was compared.", "The gap in r²SCAN+U may be too narrow, but a U on Mo or W can also open a gap in a crystal that is really a metal.", "r²SCAN+U can choose the wrong magnetic order, or give one to a crystal that really has none.", "A U can give moments to a compound with one d electron that really has none, as it does the metal SrVO₃, and VO₂, whose ions really pair.", "With a U, an order of the d orbitals can distort a crystal far more than it really does."], "caution": "Some of these results are doubtful; see the notes after them.", "values": {"formation_energy_eV_per_atom": -2.375, "energy_above_hull_meV_per_atom": 29, "band_gap_eV": 0.54, "gap_is_direct": false, "least_direct_gap_eV": 0.55, "density_g_per_cm3": 3.11, "volume_Å3_per_atom": 12.86, "magnetic_order": "ferromagnetic", "kind_of_order_is_decided_in_this_method": true, "net_moment_μB_per_formula_unit": 3.0, "dimensions_of_bonding": 3, "is_polar": true, "nearest_neighbours_Å": {"P–O": 1.51, "V–O": 1.81, "Mo–O": 1.97}, "neighbours": {"V1": "6 O at 1.86 to 1.96 Å [VO₆ octahedron]", "V2 and V3": "6 O at 1.81 to 1.92 Å [VO₆ octahedron]", "Mo": "6 O at 1.97 to 2.06 Å [MoO₆ octahedron, angles 87 to 95°]", "P1, P2, P3, P4, P5 and P6": "4 O at 1.51 to 1.55 Å", "O1, O2, O3, O4, O6, O7, O8, O9, O10, O15, O16, O17, O18, O19, O20, O22, O23 and O24": "1 P at 1.51 to 1.55 Å and 1 V at 1.81 to 1.96 Å (P–O–V 139 to 164°)", "O5, O11, O12, O13, O14 and O21": "1 P at 1.51 to 1.53 Å and 1 Mo at 1.97 to 2.06 Å (P–O–Mo 139 to 151°)"}, "lowest_mixture_of_other_formulas": [{"formula": "VP2O7", "space_group": "P-1", "share_of_atoms": 0.588, "formation_energy_eV_per_atom": -2.462, "structure_is_from": "Alexandria"}, {"formula": "MoO(PO4)", "space_group": "P4/n", "share_of_atoms": 0.206, "formation_energy_eV_per_atom": -2.251, "structure_is_from": "the Materials Project"}, {"formula": "VO(PO4)", "space_group": "P4/n", "share_of_atoms": 0.206, "formation_energy_eV_per_atom": -2.397, "structure_is_from": "the Materials Project"}], "energy_above_that_mixture_meV_per_atom": 29, "lower_form_from_a_second_start": {"space_group": "P1", "cell": {"a": 8.366, "b": 8.423, "c": 8.716, "alpha": 90.53, "beta": 118.58, "gamma": 119.77}, "sites": [["V", "1a", 0, 0, 0], ["V", "1a", -0.0051, 0.4959, 0.4878], ["V", "1a", 0.56, 0.7723, 0.3481], ["Mo", "1a", 0.5585, 0.272, 0.8405], ["P", "1a", 0.0527, 0.8789, 0.6675], ["P", "1a", 0.0686, 0.6773, 0.1808], ["P", "1a", 0.4957, 0.3867, 0.1761], ["P", "1a", 0.499, 0.6066, 0.6628], ["P", "1a", 0.7815, 0.103, 0.1727], ["P", "1a", 0.7889, 0.1649, 0.6729], ["O", "1a", 0.0995, 0.8603, 0.1414], ["O", "1a", 0.0745, 0.9431, 0.8438], ["O", "1a", 0.0508, 0.6676, 0.3456], ["O", "1a", 0.0403, 0.6938, 0.6526], ["O", "1a", 0.2701, 0.0449, 0.6864], ["O", "1a", 0.2931, 0.5922, 0.6259], ["O", "1a", 0.2619, 0.6702, 0.2103], ["O", "1a", 0.2932, 0.226, 0.1641], ["O", "1a", 0.5213, 0.5785, 0.1882], ["O", "1a", 0.5143, 0.6044, 0.4966], ["O", "1a", 0.4805, 0.3277, -0.0036], ["O", "1a", 0.4713, 0.4152, 0.7014], ["O", "1a", 0.6398, 0.1241, -0.0144], ["O", "1a", 0.6463, 0.2243, 0.6957], ["O", "1a", 0.6226, 0.9498, 0.211], ["O", "1a", 0.7005, 0.7705, 0.8365], ["O", "1a", 0.6167, -0.0309, 0.5236], ["O", "1a", 0.6979, 0.4028, 0.3379], ["O", "1a", 0.8664, 0.8726, 0.4985], ["O", "1a", 0.9468, 0.3, 0.3185], ["O", "1a", 0.8541, 0.4982, 0.0076], ["O", "1a", 0.9321, 0.3215, 0.6248], ["O", "1a", 0.9119, 0.041, 0.1433], ["O", "1a", 0.9317, 0.1603, 0.8614]]}}, "structure": {"cell": {"a": 8.342, "b": 8.363, "c": 8.672, "alpha": 90.19, "beta": 118.56, "gamma": 119.85}, "sites": [["V", "1a", 0, 0, 0], ["V", "1a", 0.006, 0.5035, 0.5094], ["V", "1a", 0.5623, 0.7744, 0.3469], ["Mo", "1a", 0.5726, 0.2789, 0.8537], ["P", "1a", 0.0565, 0.881, 0.6749], ["P", "1a", 0.0698, 0.6706, 0.1798], ["P", "1a", 0.5015, 0.3881, 0.1816], ["P", "1a", 0.5022, 0.6181, 0.678], ["P", "1a", 0.7803, 0.1027, 0.1784], ["P", "1a", 0.8012, 0.1719, 0.6821], ["O", "1a", 0.0195, 0.8215, 0.1393], ["O", "1a", 0.0375, 0.8873, 0.8419], ["O", "1a", 0.0857, 0.6389, 0.3606], ["O", "1a", 0.1029, 0.7251, 0.6626], ["O", "1a", 0.2353, 0.0732, 0.6882], ["O", "1a", 0.2782, 0.5453, 0.6534], ["O", "1a", 0.2997, 0.7477, 0.2128], ["O", "1a", 0.3168, 0.1913, 0.1592], ["O", "1a", 0.4565, 0.5435, 0.1999], ["O", "1a", 0.4736, 0.6408, 0.4931], ["O", "1a", 0.5257, 0.392, 0.0184], ["O", "1a", 0.5477, 0.4622, 0.7144], ["O", "1a", 0.6019, 0.1089, 0.011], ["O", "1a", 0.6199, 0.156, 0.7001], ["O", "1a", 0.6572, 0.9071, 0.2074], ["O", "1a", 0.6779, 0.8093, 0.8329], ["O", "1a", 0.684, 0.0086, 0.509], ["O", "1a", 0.7201, 0.4469, 0.3594], ["O", "1a", 0.8356, 0.8089, 0.4953], ["O", "1a", 0.908, 0.2696, 0.3509], ["O", "1a", 0.9078, 0.4789, 0.0248], ["O", "1a", 0.9197, 0.3662, 0.6498], ["O", "1a", 0.945, 0.1049, 0.1426], ["O", "1a", 0.9777, 0.1701, 0.8529]], "relaxed_in": "r²SCAN+U (U = 1 eV on V and 2.7 eV on Mo)", "before_relaxation": {"source": "a guess, made by putting other elements into a known structure and scaling its cell", "space_group": "R3", "cell": {"a": 8.489, "c": 21.563}, "sites": [["Mo", "3a", 0, 0, 0], ["V", "3a", 0, 0, 0.2191], ["V", "3a", 0, 0, 0.4995], ["V", "3a", 0, 0, 0.7182], ["P", "9b", 0.0004, 0.2819, 0.108], ["P", "9b", 0.0015, 0.7181, 0.6084], ["O", "9b", 0.02, 0.8311, 0.5504], ["O", "9b", 0.0285, 0.1925, 0.7675], ["O", "9b", 0.0349, 0.84, 0.2671], ["O", "9b", 0.0366, 0.2077, 0.0504], ["O", "9b", 0.1645, 0.4758, 0.1178], ["O", "9b", 0.1656, 0.6976, 0.6124], ["O", "9b", 0.1675, 0.4699, 0.833], ["O", "9b", 0.1694, 0.6992, 0.3331]]}}, "notes_on_the_results": {"notes": ["The crystal's relaxation began in space group R3 with 34 atoms in the primitive cell, and didn't keep that symmetry.", "Through its 6 O, each V shares corners with 6 P. Through its 6 O, Mo shares corners with 6 P. Through its 4 O, each P shares corners with 3 V and 1 Mo.", "Started from a learned potential's guess instead, DFT relaxes the crystal into another form, with space group P1 and 13.03 Å³ per atom, which is 12 meV per atom lower, and which the energy above the hull doesn't count. That form is ferromagnetic, with moments of up to 0.81 μB within atomic spheres.", "Neighbours in that form: V1, V2 and V3 have 6 O at 1.83 to 1.95 Å [VO₆ octahedron, angles 87 to 93°]. Mo has 6 O at 1.86 to 1.92 Å [MoO₆ octahedron]. P1, P2, P3, P4, P5 and P6 have 4 O at 1.50 to 1.59 Å. O1, O2, O3, O4, O6, O7, O8, O9, O10, O15, O16, O17, O18, O19, O20, O22, O23 and O24 have 1 P at 1.50 to 1.54 Å and 1 V at 1.83 to 1.95 Å (P–O–V 137 to 160°). O5, O11, O12, O13, O14 and O21 have 1 P at 1.57 to 1.59 Å and 1 Mo at 1.86 to 1.92 Å (P–O–Mo 148 to 163°).", "The other values and the later notes are of the crystal, and not of that form.", "Occupations of the d shells' natural orbitals, out of 1 for each spin, with U = 2.7 eV on Mo and 1 eV on V: Mo, majority 0.95 × 2, 0.34, 0.31, 0.26 and minority 0.31, 0.29, 0.20, 0.14 × 2; V2, majority 0.34 × 2, 0.32, 0.30, 0.29 and minority 0.33 × 2, 0.27, 0.26 × 2; V3, majority 0.35, 0.34, 0.29 × 2, 0.28 and minority 0.34, 0.33, 0.27 × 3; V1, majority 0.97, 0.32, 0.27, 0.23 × 2 and minority 0.28, 0.26, 0.17, 0.16, 0.11.", "The electrons with a U may settle in several states, and this is the lowest that a search found in this cell. The orbitals with a U have less symmetry than the starting structure, and the atoms were free to follow.", "The band gap is indirect, from the zone-boundary point k = (0.5, 0, 0) to Γ. Both edges of the gap belong to the majority spin. The least direct gap within one spin lies at the zone-boundary point k = (0.5, 0, 0). Here k is in the reciprocal axes of the conventional cell."]}, "run_times": {"relaxation_and_ground_state": ["The learned potential PET-OMat, first guess at the structure, which DFT may not use (34 atoms): 10 s on 4 vCPUs (Intel Xeon).", "r²SCAN+U single point, 2 runs (34 atoms, 3×3×3 k-mesh, spin-polarised): 57 to 60 s each on 16 vCPUs (AMD EPYC).", "r²SCAN+U search for the lowest filling of the orbitals, 6 runs (34 atoms, spin-polarised, light settings): from 38 s (8 k-points) to 25 min (9 k-points) on 4 vCPUs (AMD EPYC), summing to 72 min.", "r²SCAN+U single point, 81 runs: from 15 s (34 atoms, 3×3×3 k-mesh, spin-polarised) to 9.5 min (136 atoms, 48 k-points, spin-polarised) on 16 vCPUs, summing to 1.9 h.", "r²SCAN+U relaxation, 11 runs: from 79 s (34 atoms, 3×3×3 k-mesh, spin-polarised, 8 steps) to 6.0 min (34 atoms, 50 k-points, spin-polarised, 17 steps) on 16 vCPUs, summing to 39 min.", "r²SCAN+U single point with band energies, 2 runs (34 atoms, 192 k-points, spin-polarised): 2.4 min (bands at 32 k-points) and 4.0 min (bands at 196 k-points) on 16 vCPUs (AMD EPYC).", "Together these used 47 vCPU-hours."]}}